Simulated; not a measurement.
{"formula": "SrMg2Au2", "space_group": "I4/mmm", "property": "plasma frequency and Fermi velocity", "method": {"name": "r²SCAN", "program": "The DFT code and BoltzTraP2 26.3.1", "known_error": "In our tests on 28 metals, its plasma frequencies missed the measured ones by 13% in the median and were mostly too high, most of all in the magnets Fe and FeSn, at 1.7 and 2.6 times the measured."}, "notes": ["BoltzTraP2 interpolated the bands from 380 irreducible k-points. The sums over the Fermi surface are at 300 K, without spin–orbit coupling. The plasma frequency is Drude's, unscreened. All electrons are taken to have one mean free path λ, which isn't calculated. Correlations that make electrons heavier are left out."], "structure": {"cell": {"a": 4.369, "c": 12.386}, "sites": [["Sr", "2a", 0, 0, 0], ["Mg", "4d", 0, 0.5, 0.25], ["Au", "4e", 0, 0, 0.3857]], "relaxed_in": "r²SCAN", "starting_structure": "a calculated one from the Open Quantum Materials Database"}, "values": {"plasma_frequency_eV": 5.49, "rms_fermi_velocity_1e5_m_per_s": 7.28, "resistivity_times_mean_free_path_1e-16_ohm_m2": 13.5, "lowest_plasma_frequency_eV": 5.3, "highest_plasma_frequency_eV": 5.58, "resistivity_times_mean_free_path_along_best_axis_1e-16_ohm_m2": 12.4, "resistivity_times_mean_free_path_along_worst_axis_1e-16_ohm_m2": 16.7}, "ground_state": {"method": "r²SCAN", "program": "dft", "energy_above_hull_meV_per_atom": 0, "magnetic_order": "none"}, "notes_on_the_results": {"notes": ["The plasma frequency is 5.58 eV in the ab plane and 5.30 along c, with a root mean square of 5.49. On their own k-mesh, these sums have 0.51 states per eV and atom at the Fermi level.", "The resistivity times λ is 12.4 × 10⁻¹⁶ Ω m² in the ab plane and 16.7 along c, with a harmonic mean of 13.5."]}, "run_times": {"this_property": ["r²SCAN single point with band energies, 4 runs (5 atoms, 400 k-points): from 12 s (bands at 87 k-points) to 28 s (bands at 320 k-points) on 4 vCPUs (AMD EPYC), summing to 84 s.", "r²SCAN single point with band energies (5 atoms, 400 k-points, bands at 380 k-points): 9 s on 16 vCPUs (AMD EPYC).", "BoltzTraP2, band interpolation and Boltzmann transport, 3 runs (5 atoms, 5 bands): from 11 s (380 irreducible k-points) to 12 s (161 irreducible k-points) on 4 vCPUs (AMD EPYC), summing to 35 s.", "Together these used 10 vCPU-minutes."]}}